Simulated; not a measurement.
{"formula": "CrPaOsO6", "space_group": "P-31c", "property": "electric field gradients and quadrupole couplings", "method": {"name": "r²SCAN+U (U = 1 eV on Cr)", "program": "dft", "known_error": "These runs use the DFT code's usual PAW data, as the ground state did."}, "notes": ["The gradients are for atoms at rest. Vzz is the tensor's principal value of largest size. A coupling is the size of eQVzz/h, for the isotope's tabulated quadrupole moment Q (Stone, IAEA, INDC(NDS)-0833, 2021).", "Spin–orbit coupling is left out, which can move the gradients at and beside Pa and Os. In our tests it moved some heavy elements' by next to nothing, and Bi's in Bi₂Se₃ by over half.", "We haven't compared a gradient at Os with measurement, so the known error doesn't cover it.", "The gradients are those of the magnetic state, whose order, uneven filling of the orbitals or slight distortion can give a site a gradient or an asymmetry that the structure's symmetry forbids. Where it makes a site's atoms differ, the largest is given. An NQR line leaves out the hyperfine field of that order, which would split it.", "The gradient at Os depends on how its open d shell is filled, which spin–orbit coupling, left out here, can change. In our tests on four salts of Fe with nearly degenerate d orbitals, the splittings were mostly 1.6 to 3 times too large.", "The remaining notes are on the crystal's structure and ground state.", "Few compounds of Pa have been made, so a missing competing phase is likelier than usual.", "The ground state's two gaps alone don't show whether spin–orbit coupling has inverted the bands.", "The magnetic orders were compared without spin–orbit coupling, which is strong on Os, and can change which is lowest.", "r²SCAN+U can choose the wrong magnetic order, or give one to a crystal that really has none."], "caution": "The crystal's structure or ground state is in some doubt; see the notes after the results.", "values": {"sites": {"Cr": {"Vzz_1e21_V_per_m2": -0.68, "asymmetry": 0.02, "isotope": "53Cr", "quadrupole_coupling_size_MHz": 2.46, "highest_NQR_line_MHz": 1.23}, "Pa": {"Vzz_1e21_V_per_m2": null}, "Os": {"Vzz_1e21_V_per_m2": 29.4, "asymmetry": 0.66, "Vzz_axis": "at 35° to its shortest bond (to O)", "isotope": "189Os", "quadrupole_coupling_size_MHz": 611, "highest_NQR_line_MHz": 327}, "O": {"Vzz_1e21_V_per_m2": 7.76, "asymmetry": 0.39, "isotope": "17O", "quadrupole_coupling_size_MHz": 4.81, "highest_NQR_line_MHz": 1.4}}}, "structure": {"cell": {"a": 5.276, "c": 8.639}, "sites": [["Cr", "2c", "1/3", "2/3", 0.25], ["Pa", "2d", "2/3", "1/3", 0.25], ["Os", "2b", 0, 0, 0], ["O", "12i", 0.0267, 0.3361, 0.1249]], "relaxed_in": "r²SCAN+U (U = 1 eV on Cr)", "starting_structure": "a calculated one from the Alexandria database"}, "ground_state": {"method": "r²SCAN+U", "program": "dft", "energy_above_hull_meV_per_atom": 212, "magnetic_order": "ferrimagnetic", "kind_of_order_is_decided_in_this_method": false}, "notes_on_the_results": {"notes": ["In 10²¹ V/m², Vzz comes out as +44.8 (asymmetry 0.10) at Pa. That isn't given as a value, since the f shell may be partly filled, and this calculation can't be relied on for which of its orbitals are filled.", "By Löwdin's projections in the DFT code, Os's d orbitals hold 5.94 electrons, and dxy + dx²−y² − (dxz + dyz)/2 − dz² is +0.42, with z along the axis of Vzz. These counts move charge from anions to cations, so they compare only between sites with like neighbours, and to about 0.03 electron. A positive imbalance makes Vzz more positive, but uneven p orbitals, which aren't counted, often outweigh it.", "The remaining notes are on the crystal's structure and ground state.", "The magnetic order is undecided, since the states that were compared may fill their orbitals differently.", "In its magnetic order, a distortion strains the crystal by up to 0.8% and shifts atoms by up to 0.03 Å, which is averaged out in the structure that is given.", "The electrons with a U may settle in several states, and this is the lowest that a search found in this cell.", "The crystal has moments on Os, which has no U, and in our tests on such compounds so narrow a gap in r²SCAN+U was typically a seventh of HSE06's."]}, "run_times": {"this_property": ["r²SCAN+U single point with electric field gradients (18 atoms, 180 k-points, spin-polarised): 3.6 min on 4 vCPUs (Intel Xeon).", "r²SCAN+U single point (18 atoms, 180 k-points, spin-polarised): 41 s on 16 vCPUs (Intel Xeon).", "Together these used 25 vCPU-minutes."]}}